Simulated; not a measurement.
{"formula": "CeFe4Sb12", "space_group": "Im-3", "property": "a calculation that gave no result", "of": {"calculation": "magnetocrystalline anisotropy", "settings": {"functional": "r2SCAN", "self-consistent": false}}, "method": {"name": "magnetocrystalline anisotropy, for the crystal as relaxed in r²SCAN", "program": "dft"}, "notes": ["The remaining notes are on the crystal's structure and ground state.", "r²SCAN leaves the 4f electron of trivalent Ce at the Fermi level, which can make an insulator a metal. A partly filled 4f shell has several states in r²SCAN, and a calculation can end in one that is up to 0.1 eV per atom above the lowest. r²SCAN puts the magnetic metals Cr, Fe and Co too low in energy beside many of their compounds, so one that has been made can seem unstable, most of all where that element is among its competing phases.", "r²SCAN can give a metal moments that are too large, or that the real one lacks, and can choose the wrong order."], "caution": "The crystal's structure or ground state is in some doubt; see the notes after the results.", "structure": {"cell": {"a": 9.136}, "sites": [["Ce", "2a", 0, 0, 0], ["Fe", "8c", 0.25, 0.25, 0.25], ["Sb", "24g", 0, 0.1617, 0.3356]], "relaxed_in": "r²SCAN", "starting_structure": "a calculated one from the Materials Project"}, "ground_state": {"method": "r²SCAN", "program": "dft", "energy_above_hull_meV_per_atom": 47, "magnetic_order": "ferrimagnetic"}, "notes_on_the_results": {"notes": ["The anisotropy is not settled, since the spins' response to spin–orbit coupling comes out unstable. An unstable response may be the method's fault, or the calculated collinear order may be no minimum.", "The remaining notes are on the crystal's structure and ground state.", "In its magnetic order, a distortion shifts atoms by up to 0.02 Å, which is averaged out in the structure that is given."]}, "run_times": {"this_calculation": ["r²SCAN single point with force-theorem magnetic anisotropy, stopped by an error, 3 runs (17 atoms, 105 k-points, spin-polarised): 4.5 to 10 min each on 16 vCPUs, summing to 23 min."]}}